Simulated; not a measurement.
{"formula": "Li3Cu4CrO8", "space_group": "C2/m", "property": "orbital make-up of the electronic states", "method": {"name": "r²SCAN+U (U = 3 eV on Cu and 1 eV on Cr), with Löwdin's projections of the states", "program": "our DFT code", "known_error": "In our tests on eleven compounds of Cr to Ni, VASP's U, which acts on other orbitals than our DFT code's, gave the d states 1 to 9 points more of the valence edge, in one made the lowest empty state another band's, and moved the d states' centre up by up to 0.4 eV and the anion's p down by up to 0.6 in the five where those were compared, while another choice of orbitals often changes a share by 10 to 60% of itself."}, "notes": ["Our DFT code projects the states on free atoms' orbitals, made orthogonal by Löwdin's method, and our own script averages over energy, so counts and shares are approximate.", "A shell's centre is the mean energy of the middle 80% of its filled states, over all its element's atoms, and its marks are the means around their 10% and 90% points. Its count includes its share of the bonds, so a formally empty shell has one too.", "What a shell has below the lowest energy that is counted, as in the 2s bands of N, O and F, is left out, so its count can be short.", "Energies are from the Fermi level, and states are counted down to −12 eV. A shell may have gaps between its marks, so its centre is a mean and needn't be a level. Weight in a distant band can pull a mark far out, and the centre too.", "The U lowers the filled states of the shell that it acts on and raises the empty ones, so these figures depend on its size.", "Densities of states are of both spins, and are converged to about 5%, except beside narrow peaks and in dips. Those at the Fermi level are averaged over about 0.1 eV, so beside a steep edge they take in its tail.", "The rest of the states lies in shells that aren't named, such as most elements' outer s, or in no orbital, as between the atoms. Most metals' empty p shells aren't projected on, so their neighbours' counts and shares take in part of that weight.", "The remaining notes are on the crystal's structure and ground state.", "r²SCAN+U can choose the wrong magnetic order, or give one to a crystal that really has none."], "caution": "The crystal's structure or ground state is in some doubt; see the notes after the results.", "values": {"filled_shells": {"Cu 3d": {"electrons_per_atom": 9.2, "centre_eV": -4.05, "lower_mark_eV": -6.1, "upper_mark_eV": -1.9}, "Cr 3d": {"electrons_per_atom": 4.0, "centre_eV": -3.11, "lower_mark_eV": -6.1, "upper_mark_eV": -0.6}, "O 2p": {"electrons_per_atom": 5.1, "centre_eV": -3.46, "lower_mark_eV": -6.1, "upper_mark_eV": -1.1}}, "states_at_the_fermi_level_per_eV_per_atom": 0.21, "mean_states_per_eV_per_atom_in_ranges_from_the_fermi_level": {"−1.5 to 0 eV": 0.44, "−0.3 to 0 eV": 0.15, "0 to 0.3 eV": 0.25, "0 to 1.5 eV": 0.13}, "shares_at_the_fermi_level_percent": {"O 2p": 49, "Cr 3d": 30, "Cu 3d": 16, "the rest": 5}, "states_at_the_fermi_level_per_eV_per_atom_of_its_element": {"Cu 3d": 0.14, "Cr 3d": 1.02, "O 2p": 0.21}}, "structure": {"cell": {"a": 10.636, "b": 5.666, "c": 5.583, "beta": 119.7}, "sites": [["Li", "2a", 0, 0, 0], ["Li", "4f", 0.25, 0.25, 0.5], ["Cu", "2b", 0, 0.5, 0], ["Cu", "2c", 0, 0, 0.5], ["Cu", "4e", 0.25, 0.25, 0], ["Cr", "2d", 0, 0.5, 0.5], ["O", "4i", 0.2095, 0, 0.739], ["O", "4i", 0.2906, 0, 0.2643], ["O", "8j", 0.0227, 0.2681, 0.2675]], "relaxed_in": "r²SCAN+U (U = 3 eV on Cu and 1 eV on Cr)", "starting_structure": "a calculated one from the Alexandria database"}, "ground_state": {"method": "r²SCAN+U", "program": "our DFT code", "energy_above_hull_meV_per_atom": 92, "magnetic_order": "ferrimagnetic", "kind_of_order_is_decided_in_this_method": false}, "notes_on_the_results": {"notes": ["Within 1.5 eV of the Fermi level the density of states, per eV and atom and averaged over about 0.1 eV, is highest (0.77) at the lower end of that range. Within 1.5 eV of the Fermi level it is lowest (0.030) at +0.75 eV.", "The remaining notes are on the crystal's structure and ground state.", "The magnetic order is undecided, since the lowest states are too close to rank with confidence.", "The electrons with a U may settle in several states, and this is the lowest that a search found in this cell.", "The crystal comes out as a metal with its U, which suits insulators: a U favours moments, and an order of charges or orbitals that would open a gap can be missed."]}, "run_times": {"this_property": ["Our DFT code, r²SCAN+U single point with density of states (16 atoms, 8×8×8 k-mesh, 14×14×14 k-mesh for the density of states, spin-polarised): 3.9 min on 16 vCPUs (Intel Xeon)."]}}